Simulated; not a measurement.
{"step": "CH3CH* + O* → CH2CH* + OH*", "face": "Ir(100)", "about": "Part of a network of reactions for the thermal atomic layer deposition of Ir on itself. The slab was cut from the crystal at rev-vdW-DF2's lattice (a = 3.859 Å), and is 7.7 Å thick, with its lowest 60% of atoms held. In rev-vdW-DF2 its surface energy is 22% above that of the lowest face that was tried, (111). In rev-vdW-DF2's tests of this slab with Cl, CO and an adatom, a finer k-mesh than the energies' moved an energy of adsorption by up to 0.009 eV (0.5%), a wider cell (where the site was the same) by 0.02 eV (0.9%), and more held layers by 0.06 eV (3.3%), where the percentages are of those energies' mean size. This face is as it was cut. A real clean Ir(100) takes on a denser, nearly hexagonal top layer, which many adsorbates undo, and which wasn't calculated.", "method": "Plane-wave PAW DFT in our DFT code. rev-vdW-DF2 made the structures and vibrations, from starts that learned potentials proposed, and r²SCAN+rVV10, optB88-vdW and RPBE are single points on those structures. optB88-vdW is close kin to rev-vdW-DF2, so their agreement shows little, and RPBE has no dispersion, so it binds large fragments too weakly. A star marks what is adsorbed. Each fragment is alone in its cell on a clean face, where a film that grows is crowded and rough. Energies are electronic, with no zero-point energy unless they say so. The slab is Ir80, with its lowest 48 atoms held, in a cell of 1.19 nm² by 25 Å, with a dipole correction. Its k-mesh is 2×2 shifted for structures and 3×3 shifted for energies, which are extrapolated from a Gaussian smearing of 0.2 eV. Each energy had a search for lower electronic states. rev-vdW-DF2's also tested for a magnet, and the other methods have spin only where it found one. Wavenumbers are with the slab held still, so by the reduced mass the stretch of a bond to one of its atoms is too low, by up to about half where that atom is much the lighter. Reactants and products are each at their lowest found, and apart, from runs that aren't among those timed here. Atoms count as bonded within 1.22 times the sum of their covalent radii plus 0.1 Å, and hollows of different stacking aren't told apart.", "search": "The learned potential PET-MAD began 18 scans and 40 guesses with the bonds half made, and refined the lowest, which it also tried at 24 other places. Another learned potential climbed from 32 copies of the lowest tops. DFT tried 2 of the lowest paths, and a lower one may exist. Moves between sites and conformers are taken to be faster than the step. One calculator jumped between all these structures, which is the likely cause of any warning on its trajectory's energy.", "known_errors": ["Against 15 barriers of small molecules on Ru, Rh, Ir and NiAl, derived from measurements (three are those of functionals that match molecular beams, one of them RPBE), the mean absolute error was 0.41 eV (46% of the mean size) in rev-vdW-DF2, 0.50 (55%) in r²SCAN+rVV10, 0.35 (39%) in optB88-vdW and 0.16 (18%) in RPBE. On average rev-vdW-DF2 put the 7 from the gas 0.56 eV (77%) too low, the 5 splittings on the surface 0.29 eV (31%) too low and the 3 recombinations 0.28 eV (22%) too high. In rev-vdW-DF2, 29 differences between them of over 0.2 eV (0.87 on average) were 58% off, and 86% had the right sign. So rev-vdW-DF2 missed our pass mark (0.2 eV and 25%, with differences under 50% off and 85% right in sign). RPBE met it. Trends between faces are barely tested. No measured case had a halogen, a precursor or a large ligand, or was on Mo or a silicide.", "A random 162 steps were searched again on PET-MAD alone, about three times as hard and from another seed. In rev-vdW-DF2 its top was over 0.1 eV lower (about 14% of a typical barrier) in 24, and that much higher in 11. Only 10 of the lower ones were converged saddles that lead to the products, and those were at most 0.5 eV lower.", "As a test of the program alone, VASP made r²SCAN+rVV10 single points on the same structures for 1099 steps of smaller fragments without spin. Its barriers differed from our DFT code's by a mean 0.004 eV (0.6% of their mean size), and by at most 0.03."], "outcome": "The top is a saddle that was converged on DFT's forces, with a negative curvature along its mode. DFT relaxations from its two sides gave the structures before and after it. Those could stop at 0.05 eV/Å, so either may be a shelf and no true minimum.", "top_above_the_reactants_eV": {"rev-vdW-DF2": 0.88, "r²SCAN+rVV10": 0.91, "optB88-vdW": 0.89, "RPBE": 0.94, "range": "0.06 eV, 7% of their mean size (0.03 eV without RPBE)"}, "reaction_energy_eV": {"rev-vdW-DF2": -0.53, "r²SCAN+rVV10": -0.68, "optB88-vdW": -0.38, "RPBE": -0.32, "range": "0.36 eV, 75% of their mean size (0.30 eV without RPBE)", "signs": "agree"}, "rates": {"about": "By transition-state theory, at kT/h over the highest in free energy of the top and the two sides, with no tunnelling, diffusion or count of equivalent paths. Where two fragments meet, a constant is per site, and is to be multiplied by both coverages. The adsorbate's atoms vibrate harmonically on a rigid slab, with imaginary modes and those under 50 cm⁻¹ raised to that, which understates the entropy of what is loosely bound.", "°C": [200, 300, 400], "forward": {"rev-vdW-DF2_zero_point_change_to_the_top_eV": -0.12, "rev-vdW-DF2_prefactor_over_the_top_at_300_°C_per_s": "3.0e+12", "log10_rate_constant_per_s": {"rev-vdW-DF2": [4.4, 5.8, 6.8], "r²SCAN+rVV10": [4.0, 5.5, 6.6], "optB88-vdW": [4.3, 5.7, 6.7], "RPBE": [3.7, 5.3, 6.4], "range": [0.7, 0.5, 0.4], "range_without_RPBE": [0.4, 0.3, 0.2]}}, "backward": {"rev-vdW-DF2_zero_point_change_to_the_top_eV": -0.04, "rev-vdW-DF2_prefactor_over_the_top_at_300_°C_per_s": "1.7e+13", "log10_rate_constant_per_s": {"rev-vdW-DF2": [-1.4, 1.2, 3.0], "r²SCAN+rVV10": [-3.3, -0.4, 1.6], "optB88-vdW": [0.1, 2.4, 4.0], "RPBE": [0.2, 2.5, 4.1], "range": [3.5, 2.9, 2.5], "range_without_RPBE": [3.4, 2.8, 2.4]}}}, "in_rev-vdW-DF2": {"apart": {"CH3CH*": "C to 2 Ir", "O*": "O to 2 Ir", "CH2CH*": "C to 2 Ir (×2); H to 1 Ir", "OH*": "O to 2 Ir"}, "along_the_path": {"before": {"eV_against_the_top_on_the_structures_mesh": -0.87, "parting_C3–H6_Å": 1.1, "forming_H6–O7_Å": 3.65, "bonded": "C to 2 Ir; O to 2 Ir"}, "top": {"eV_against_the_top_on_the_structures_mesh": 0.0, "parting_C3–H6_Å": 1.32, "forming_H6–O7_Å": 1.31, "bonded": "C to 1 Ir; O to 2 Ir"}, "after": {"eV_against_the_top_on_the_structures_mesh": -0.41, "parting_C3–H6_Å": 2.21, "forming_H6–O7_Å": 0.99, "bonded": "C to 1 Ir; O to 2 Ir"}}, "at_the_top": {"bonds_to_the_slab_Å": {"C1–Ir(s)": [1.96], "O7–Ir(s)": [2.0, 2.01]}, "own_bonds_Å": {"C1–H2": 1.1, "C1–C3": 1.4, "C3–H4": 1.1, "C3–H5": 1.11, "C3–H6": 1.32}, "bader_charge_e": -0.62, "bader_charges_e": {"C1": -0.15, "H2": 0.06, "C3": -0.15, "H4": 0.04, "H5": 0.04, "H6": 0.37, "O7": -0.84}, "work_function_eV": {"clean": 5.81, "with_it": 5.34}, "d_band_centre_of_the_bonded_atoms_when_clean_eV": -2.02, "largest_move_of_a_slab_atom_Å": 0.13, "wavenumbers_cm-1": "1162i 99 150 226 296 394 401 534 551 648 806 940 968 1189 1221 1282 1310 1428 2867 2989 3037", "structure_Å": "C1 0.00 0.00 2.04; H2 -0.98 0.03 2.54; C3 1.12 0.34 2.81; H4 1.00 0.42 3.90; H5 2.12 -0.01 2.48; H6 1.24 1.55 2.29; O7 1.34 2.58 1.49; Ir(s) -0.04 -0.25 0.09; Ir(s) -0.11 2.55 0.10; Ir(s) 2.76 2.52 0.09"}}, "run_times": ["a search for a fragment's poses with the learned potential PET-MAD (86 atoms): 149 s on 16 vCPUs (Intel Xeon).", "a search for a step's saddles with the learned potential PET-MAD (87 atoms): 1,945 s on 16 vCPUs (AMD EPYC).", "rev-vdW-DF2 search for a saddle and its ends in our DFT code, with the learned potential PET-MAD choosing the steps, 2 runs (87 atoms): 840 to 1,250 s each on 16 vCPUs (Intel Xeon).", "rev-vdW-DF2 relaxation of a slab in our DFT code (80 atoms): 58 s on 16 vCPUs (Intel Xeon).", "rev-vdW-DF2 single point on a slab in our DFT code, with a search for lower electronic states, 3 runs (80 to 87 atoms): 29 to 2,200 s each on 16 vCPUs (AMD EPYC, Intel Xeon).", "r²SCAN+rVV10 single point on a slab in our DFT code, with a search for lower electronic states, 2 runs (80 to 87 atoms): 193 to 808 s each on 16 vCPUs (AMD EPYC, Intel Xeon).", "optB88-vdW single point on a slab in our DFT code, with a search for lower electronic states, 2 runs (80 to 87 atoms): 49 to 98 s each on 16 vCPUs (AMD EPYC, Intel Xeon).", "RPBE single point on a slab in our DFT code, with a search for lower electronic states, 2 runs (80 to 87 atoms): 56 to 76 s each on 16 vCPUs (AMD EPYC, Intel Xeon).", "searches for saddles and their ends with a learned potential, and not DFT (87 atoms): 12 s on one shared H100.", "rev-vdW-DF2 force constants of an adsorbate by finite differences in our DFT code, 2 runs (87 atoms): 330 to 722 s each on 16 vCPUs (AMD EPYC, Intel Xeon)."]}